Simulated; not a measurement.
{"formula": "ZrTi4N6", "space_group": "Cmcm", "property": "optical response and colour of a metal", "method": {"name": "r²SCAN", "program": "dft", "known_error": "In our tests on 21 metals, its reflectance near 633 nm missed the measured one by 4 percentage points in the median, but by 19 to 28 in copper, TiN and AuAl₂, and in an earlier test by 38 in VN."}, "notes": ["The spectrum is that of independent particles, without local fields or spin–orbit coupling. The free electrons' damping isn't calculated, but taken as 0.1 eV. The transitions between bands are smeared by 0.1 eV, and their lifetimes, which would smooth peaks and dips, are left out.", "A reflectance is a flat surface's at normal incidence, and the colour is that of its mirror reflection in daylight. They and ε are means over polarisations. The film is free-standing and has that mean ε, and the sunlight is AM1.5G. The sphere is far smaller than the wavelength, and a value for a range is a mean over photon energy. The dip is the lowest clear local minimum from 390 to 750 nm, and its place is only rough.", "The lowest plasmon is taken as the first energy at which ε₁ rises through zero with an ε₂ under 2, or under 5 if that zero is sharp. The strongest peak of energy loss can lie far higher. Over 8 eV ε₁ often grazes zero, so the plasmon can be many eV wide, and another zero could have counted. Its energy hasn't been tested against measurement."], "structure": {"cell": {"a": 2.974, "b": 9.845, "c": 15.167}, "sites": [["Zr", "4c", 0, 0.1503, 0.25], ["Ti", "8f", 0, 0.1025, 0.6331], ["Ti", "8f", 0, 0.3655, 0.5462], ["N", "4a", 0, 0, 0], ["N", "4c", 0, 0.8118, 0.25], ["N", "8f", 0, 0.2689, 0.0852], ["N", "8f", 0, 0.46, 0.6626]], "relaxed_in": "r²SCAN", "starting_structure": "a calculated one from the Alexandria database"}, "values": {"unscreened_plasma_energy_of_free_electrons_eV": 3.15, "least_unscreened_plasma_energy_over_polarisations_eV": 1.74, "polarisation_of_plasmon_and_onset": "along a", "lowest_plasmon_eV": 13.02, "interband_onset_eV": null, "reflectance_percent": {"450 nm": 34, "550 nm": 28, "633 nm": 20, "650 nm": 18}, "permittivity_at_633_nm": {"ε1": 5.7, "ε2": 2.6}, "dip_in_reflectance": {"wavelength_nm": 690, "reflectance_percent": 16}, "interband_ε2": {"0.5 eV": 24, "0.75 eV": 19, "1 eV": 17, "1.25 eV": 13, "1.5 eV": 5.5, "2 eV": 2.4, "3 eV": 8.6, "5 eV": 9.4}, "colour_CIELAB": {"L*": 59, "a*": -6, "b*": -11, "C*": 13}, "sunlight_absorbed_by_an_opaque_piece_percent": 60, "daylight_through_a_10_nm_film_percent": 62, "width_of_hyperbolic_range_eV": 0.0, "absorption_of_a_small_sphere_in_water_um2_per_um3": {"400 to 700 nm": 7.9, "700 to 1350 nm": 14}, "mean_interband_ε2_from_800_to_2500_nm": 15}, "ground_state": {"method": "r²SCAN", "program": "dft", "energy_above_hull_meV_per_atom": 0, "magnetic_order": "none"}, "notes_on_the_results": {"notes": ["The free electrons' plasma energy is 3.15 eV (4.2 along a, 3.0 along b and 1.7 along c). The plasmon is given for light polarised along a, where the crystal conducts best. That polarisation's ε₁ first rises through zero at 1.69 eV, but with an ε₂ of 3.2 that is too damped to count as a plasmon. With such a loss a zero counts only if its width is under a fifth of its energy, and this one's width is 0.37 eV. The lowest zero that is sharp, or has little loss, is the plasmon at 13.02 eV. By axis, the lowest plasmons are: none under 8 eV (a zero at 1.69 eV is too damped) along a, 1.62 eV (a zero at 0.63 eV is too damped) along b and none under 8 eV (a zero at 0.39 eV is too damped) along c.", "Up to 8 eV, the mean ε₂ of the transitions between bands has a local peak of 11 at 6.2 eV. For light polarised along a, the ε₂ of the transitions between bands is already over 1 at 0.3 eV, the lowest energy that is looked at, so no onset is given. A clear window, in which it stays under 1 just above the plasmon, is looked for only where the plasmon lies under 5 eV.", "At 633 nm, depending on the polarisation, it reflects 17% along a, 20% along b and 22% along c, a contrast of 6 points by the unrounded values.", "Between 0.5 and 5 eV, a small sphere of it in water absorbs with its most prominent peak at 1.55 eV, where its cross-section for each volume is 30 μm² per μm³ and ε is −2.6 + 4.4i for the polarisation that absorbs most. The sphere's plasmon needs ε₁ near −3.5 and a small ε₂.", "From 0.63 eV to 1.30 eV, ε₁ is negative for one polarisation and positive for another, and that is the widest of several such stretches. But to count as hyperbolic it has to be larger in size than ε₂ in both, and no such range is 0.05 eV wide. Within that stretch it comes nearest at 1.00 eV, where ε is −15 + 15i along a, −10 + 24i along b and 14 + 14i along c."]}, "run_times": {"this_property": ["r²SCAN single point with independent-particle optics (22 atoms, 300 k-points, 125 empty bands): 16 min on 16 vCPUs (AMD EPYC)."]}}